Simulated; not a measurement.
{"formula": "Ca2PuZrN4", "space_group": "P2/m", "property": "magnetic ground state among collinear orders", "method": {"name": "r²SCAN", "program": "dft", "known_error": "On compounds of Ce, Yb and the actinides in our tests, it told rightly whether a magnet has a net moment or is an antiferromagnet in 29 of 41, and gave moments to 30 of 43 that have no magnetic order."}, "notes": ["The moments are spins alone, and a site's is that within a sphere whose radius is about 0.4 of its atom's shortest bond.", "A label such as N1 counts that element's sites, in the structure's order.", "The values with spin–orbit coupling rest on a further run, with no atom moved and the spins started along c. All the others leave it out. A small change in an actinide's spin doesn't show that the coupling matters little.", "A partly filled 5f shell has several states in r²SCAN, and a calculation can end in one that is up to 0.1 eV per atom above the lowest, with another gap and another ranking of the magnetic orders.", "The moments on plutonium are the spins alone, without the orbital moment, which opposes the spin and is usually as large or larger. The real moments on plutonium, and their order, may be quite different, or they may vanish.", "r²SCAN puts the filled 5f levels of plutonium too high and the empty ones too low, so the real gap may be much wider than r²SCAN's.", "The ground state's two gaps alone don't show whether spin–orbit coupling has inverted the bands.", "With spin–orbit coupling a gap in r²SCAN is usually too narrow, unless the bands are inverted, so it needn't be nearer the real one than the gap without."], "caution": "Some of these results are doubtful; see the notes after them.", "values": {"magnetic_order": "antiferromagnetic", "kind_of_order_is_decided_in_this_method": false, "net_moment_μB_per_formula_unit": 0.0, "site_moments_μB": {"Pu": [3.61, -3.61], "N1": [0.09, -0.09], "N2": [0.03, -0.03]}, "with_spin_orbit": {"sizes_of_spin_moments_μB": {"Pu": 3.42}}, "without_it_on_the_same_k_points": {"sizes_of_spin_moments_μB": {"Pu": 3.61}}}, "structure": {"cell": {"a": 5.907, "b": 3.401, "c": 5.966, "beta": 109.19}, "sites": [["Ca", "1a", 0, 0, 0], ["Ca", "1e", 0.5, 0.5, 0], ["Pu", "1f", 0, 0.5, 0.5], ["Zr", "1g", 0.5, 0, 0.5], ["N", "2m", 0.2483, 0, 0.7161], ["N", "2n", 0.2679, 0.5, 0.2823]], "relaxed_in": "r²SCAN", "starting_structure": "a calculated one from the Alexandria database"}, "ground_state": {"method": "r²SCAN", "program": "dft", "energy_above_hull_meV_per_atom": 8}, "notes_on_the_results": {"notes": ["By their coarse meshes of k-points, the list's energies can be several meV off.", "The magnetic order is undecided, since the lowest states are too close to rank with confidence. One of them has a net moment of 4.0 μB per formula unit, and the values are for another. Spins are parallel out to 3.40 Å, and opposed in all of the Pu–Pu pairs at 5.91 Å and in all at 5.97 Å. The spins form alternating (1 0 −1) layers, 4.8 Å apart.", "This is the lowest state found from ten collinear starts. The list's distances and energies, per Pu, are from rougher runs with fewer k-points, on the structure relaxed from parallel spins. With the full k-points, and relaxed only where that promised a gain, this state lies 0.4 meV per Pu below parallel spins. Relaxing this order promised next to no gain, so its structure is the one to which the parallel start relaxed. The gap depends on the order: in r²SCAN and on the same k-points, another state, with a net moment of 4.0 μB per formula unit, has no gap. The list leaves out further states, from +30 up. In the list, the state at 0 is a metal."]}}